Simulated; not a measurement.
{"formula": "Cs2SrZn3F12", "space_group": "R-3m", "property": "relaxed structure and formation energy", "method": {"name": "r²SCAN", "program": "dft", "known_error": "On oxides and halides in our tests, it missed measured formation enthalpies by 0.07 eV per atom and volumes by 1% on average. Its competing phases and elements may have used any of our builds. Put on one zero, their energies agreed within 0.13 meV per atom in nine of ten, but about one magnetic run in fifty ended in another state."}, "notes": ["A learned potential took the relaxation's first steps, and DFT finished it. No distortion of lower symmetry was looked for, except any that an order of spins or orbitals brings, so the crystal may be unstable against one.", "The hull is built from a list of measured and predicted phases of these elements, in the same method. Most of those were relaxed by a learned potential and then loosely by DFT, which in a few left the potential's cell as it was.", "The states at the Fermi level are averaged over about 0.1 eV.", "A label such as F1 counts that element's sites, in the structure's order.", "The formation energy is relative to bcc Cs, fcc Sr (ferromagnetic in r²SCAN, unlike the real metal; the moments lower that metal by about 8 meV per Sr atom), hcp Zn and F₂ molecules.", "Our list of phases has no other structure of this formula, so none was compared.", "Without a U, r²SCAN can turn an insulating oxide or halide with moments into a metal.", "r²SCAN can give a metal moments that are too large, or that the real one lacks, and can choose the wrong order."], "caution": "Some of these results are doubtful; see the notes after them.", "values": {"formation_energy_eV_per_atom": -2.716, "energy_above_hull_meV_per_atom": 25, "cohesive_energy_eV_per_atom": 3.72, "band_gap_eV": 0.0, "states_at_fermi_level_per_eV_per_atom": 0.25, "unenhanced_sommerfeld_coefficient_mJ_per_K2_per_mol_of_atoms": 0.59, "density_g_per_cm3": 4.44, "volume_Å3_per_atom": 16.15, "magnetic_order": "ferromagnetic", "kind_of_order_is_decided_in_this_method": false, "net_moment_μB_per_formula_unit": 2.0, "dimensions_of_bonding": 3, "is_polar": false, "nearest_neighbours_Å": {"Zn–F": 1.9, "Sr–F": 2.46, "Cs–F": 2.95}, "neighbours": {"Cs": "9 F (3 at 2.95, 3 at 3.26 and 3 at 3.42 Å) [6 more F at 3.78 Å]", "Sr": "6 F at 2.46 Å [6 more F at 3.24 Å]", "Zn": "6 F (2 at 1.90 and 4 at 1.97 Å) [ZnF₆ octahedron, angles 87 to 93°]", "F1": "2 Zn at 1.97 Å (147° apart) and 2 Cs at 3.26 and 3.42 Å", "F2": "1 Zn at 1.90 Å, 1 Sr at 2.46 Å and 1 Cs at 2.95 Å"}, "shortest_distances_of_other_pairs_Å": {"Sr–Zn": 3.66, "Zn–Zn": 3.78, "Cs–Cs": 3.88}, "lowest_mixture_of_other_formulas": [{"formula": "CsZn2F6", "space_group": "Fd-3m", "share_of_atoms": 0.7, "formation_energy_eV_per_atom": -2.483, "structure_is_by_analogy": true}, {"formula": "SrF2", "space_group": "Fm-3m", "share_of_atoms": 0.167, "formation_energy_eV_per_atom": -4.24, "structure_is_from": "the Materials Project"}, {"formula": "Cs2ZnF5", "space_group": "P4/mmm", "share_of_atoms": 0.089, "formation_energy_eV_per_atom": -2.551, "structure_is_from": "Alexandria"}, {"formula": "CsF3", "space_group": "R-3m", "share_of_atoms": 0.044, "formation_energy_eV_per_atom": -1.58, "structure_is_from": "our own calculations"}], "energy_above_that_mixture_meV_per_atom": 25}, "structure": {"cell": {"a": 7.555, "c": 17.64}, "sites": [["Cs", "6c", 0, 0, 0.3901], ["Sr", "3a", 0, 0, 0], ["Zn", "9d", 0.5, 0, 0.5], ["F", "18h", 0.1254, 0.8746, 0.1587], ["F", "18h", 0.1629, 0.8371, 0.7257]], "relaxed_in": "r²SCAN", "before_relaxation": {"source": "a calculated one from the Alexandria database", "space_group": "R-3m", "cell": {"a": 7.697, "c": 18.053}, "sites": [["Cs", "6c", 0, 0, 0.3877], ["Sr", "3a", 0, 0, 0], ["Zn", "9d", 0.5, 0, 0.5], ["F", "18h", 0.1266, 0.8734, 0.1599], ["F", "18h", 0.1653, 0.8347, 0.7254]]}}, "notes_on_the_results": {"notes": ["Through its 6 F, Sr shares corners with 6 Zn. Through its 6 F, Zn shares corners with 2 Sr and 4 Zn (Zn–F–Zn 147°). That count leaves out Cs.", "The magnetic order is undecided, since the lowest states are too close to rank with confidence.", "Its Fermi level lies about 0.3 eV below a gap of about 6.0 eV, with 2 holes between them for every 18 atoms."]}, "run_times": {"relaxation_and_ground_state": ["The learned potential PET-MAD, first guess at the structure, which DFT may not use (18 atoms): 9 s on 4 vCPUs (AMD EPYC).", "r²SCAN single point, 3 runs (18 atoms): from 10 s (4×4×4 k-mesh, light settings) to 16 s (4×4×4 k-mesh, spin-polarised, light settings) on 4 vCPUs (Intel Xeon), summing to 40 s.", "r²SCAN single point, 10 runs (spin-polarised): from 8 s (18 atoms, 7×7×7 k-mesh) to 55 s (36 atoms, 200 k-points) on 16 vCPUs, summing to 3.9 min.", "r²SCAN relaxation (18 atoms, 5×5×5 k-mesh, spin-polarised, 6 steps): 18 s on 16 vCPUs (Intel Xeon).", "r²SCAN single point with band energies, 2 runs (18 atoms, 400 k-points, spin-polarised): 15 s (bands at 101 k-points) and 26 s (bands at 4 k-points) on 16 vCPUs.", "Together these used 81 vCPU-minutes."]}}